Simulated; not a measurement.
{"material": "amorphous Al₃₄Ba₃₀La₂₈Si₈ oxide", "nominal_atomic_percent": {"Al": 14.23, "Ba": 12.55, "La": 11.72, "O": 58.16, "Si": 3.35}, "how_its_cells_were_made": "The learned potential PET-MAD-S 1.6 cooled 6 melts of about 100 atoms (starting temperature 3900 to 4300 K) at 85 to 95 K/ps, with its pressure corrected to DFT's, to 45% of their starting temperature, and then to 300 K in a few ps. VASP, in r²SCAN+rVV10 without spin, then relaxed each glass's atoms and volume at 0 K. Springs kept the hot anions from pairing. So fast a quench leaves more disorder than a real glass has, and the composition may really crystallise or unmix.", "cells": 6, "density": {"method": "The volume that VASP's r²SCAN+rVV10 gave after the learned potential's quench.", "known_error": "It was 4% from the measured density (root mean square) in 45 oxide glasses and dense films.", "g_per_cm3": 4.87}, "thermal_conductivity": {"method": "Calculated by the harmonic theory of Allen and Feldman, in r²SCAN+rVV10 without spin, by our plane-wave PAW DFT code. That relaxed each cell's atoms again at its volume, to 0.003 eV/Å, and found its force constants by perturbation theory, at 500 eV and Γ. They were interpolated to 4×4×4 wavevectors, with the long-ranged forces of the Born charges. A mode's diffusivity sums its couplings to the others by the heat flux, and we gave that sum's delta function a Gaussian's standard deviation of 0.94 to 0.98 meV, which is four spacings of the lower half of the modes. The modes have Bose–Einstein statistics, and the structure is frozen at every temperature. Anharmonicity, the long free paths of sound waves, any electrons' heat and a film's interfaces are left out.", "known_error": "It usually reads low, and it failed its check on films. For about 55 bulk oxide glasses at room temperature, it gave a median 0.8 of the measured value, and 0.65 to 1.1 for eight in ten. About a quarter of those were measured as diffusivities, which we multiplied by our own heat capacities. For 19 oxide and nitride films the median was 0.8 too, but that range was 0.5 to 1.6, and it predicted the changes between one laboratory's films no better than assuming none. In–Zn and In–Ga–Zn oxides read 0.45 to 0.75, and no oxide of Hf or Zr could be checked. Other temperatures are nearly unchecked, and the cold values can be much lower still, as Si₃N₄'s was at 100 K.", "numerical_tests": "In tests on three to fourteen oxide cells each, other k-points, a higher cutoff or HSE06 moved the value at 300 K by under 2%. Twice the atoms moved Al₂O₃'s by 2%, and SiO₂'s by −1 ± 8%. VASP's force constants, with our own sum, agreed within 3% in two cells.", "cautions": ["Some of these results are doubtful; see the notes after them."], "at_300_k_w_per_m_k": 0.588, "its_standard_error_over_the_cells": 0.01, "by_cell_at_300_k_w_per_m_k": {"1": 0.601, "2": 0.577, "3": 0.575, "4": 0.615, "5": 0.544, "6": 0.619}, "thermal_diffusivity_at_300_k_mm2_per_s": 0.304, "by_temperature_w_per_m_k": {"100 K": 0.341, "150 K": 0.443, "200 K": 0.512, "250 K": 0.557, "300 K": 0.588, "400 K": 0.627, "500 K": 0.648, "600 K": 0.66}, "notes_on_the_results": {"cautions": ["In cells 4 and 6, some interpolated modes away from Γ are imaginary, and are left out."]}}, "minimum_thermal_conductivity": {"method": "Cahill and Pohl's formula, for comparison, with the speeds of sound from Voigt's averages of VASP's r²SCAN+rVV10 elastic constants. For those a learned potential proposed how the ions follow a strain.", "known_error": "For about 75 oxides and nitrides, the value at 300 K was a median 1.0 times the measured one, and 0.7 to 1.6 for eight in ten. Such cells' Young's moduli average about a fifth under the measured ones, so the speeds are probably a tenth low.", "longitudinal_and_transverse_speeds_km_per_s": [4.49, 2.23], "at_300_k_w_per_m_k": 0.72, "at_high_temperature_w_per_m_k": 0.77}, "thermodynamics": {"method": "Our harmonic sums over the same r²SCAN+rVV10 modes of our DFT code, at constant volume.", "known_error": "They weren't checked against measurements. They leave out anharmonicity, expansion, the glass transition and the configurational entropy.", "heat_capacity_j_per_g_k": {"100 K": 0.195, "150 K": 0.27, "200 K": 0.325, "250 K": 0.367, "300 K": 0.398, "400 K": 0.44, "500 K": 0.464, "600 K": 0.48}, "vibrational_entropy_at_300_k_j_per_k_and_mole_of_atoms": 23.0, "zero_point_energy_mev_per_atom": 66.2}, "vibrations": {"method": "Our sums over the same harmonic r²SCAN+rVV10 modes and Allen–Feldman diffusivities of our DFT code, with the cells pooled. A participation ratio is 1 where all atoms share a mode's energy equally.", "known_error": "They weren't checked against measurements. In four cells of various glasses, VASP's wavenumbers agreed within about 5 cm⁻¹ (root mean square). So small a cell describes the lowest band poorly, and overstates a localised mode's participation ratio.", "columns": ["per cent of the modes", "their mean diffusivity in mm²/s", "per cent of the conductivity at 300 K", "their mean participation ratio at Γ", "per cent of the infrared intensity at Γ, by the Born charges of every cell"], "by_wavenumber_per_cm": {"0 to 100": [15.5, 0.465, 30.8, 0.2, 2.1], "100 to 200": [19.7, 0.293, 24.0, 0.33, 12.0], "200 to 300": [16.0, 0.274, 16.9, 0.36, 15.8], "300 to 400": [13.1, 0.31, 13.9, 0.35, 13.5], "400 to 500": [10.0, 0.315, 9.5, 0.34, 10.9], "500 to 600": [5.6, 0.135, 1.9, 0.22, 3.8], "600 to 700": [5.3, 0.082, 0.9, 0.13, 8.8], "700 to 800": [7.1, 0.123, 1.4, 0.11, 16.0], "800 to 900": [4.5, 0.083, 0.5, 0.07, 8.7], "900 to 1000": [2.8, 0.078, 0.2, 0.05, 7.1], "1000 to 1100": [0.4, 0.057, 0.0, 0.03, 1.2]}}, "dielectric_response": {"method": "Perturbation theory in r²SCAN+rVV10 by our DFT code, on a shifted 2×2×2 mesh, with the ions' part from the harmonic modes at Γ. One soft mode can dominate that part in a cell, so these are medians over every cell.", "known_error": "These weren't themselves checked against measurements. In 356 oxide cells both constants were a median 2% above those of a method in VASP, whose static constant erred by about 25% against measured oxides. That one was 1.6 to 1.8 times too high for five of nine films with much La or Zr, and only 0.4 to 0.6 of the four highest measured constants, those of Nb₂O₅, SrTa₂O₆, LaLuO₃ and a bismuth borate.", "electronic_dielectric_constant": 3.32, "static_dielectric_constant": 15.7, "mean_born_charges_e": {"Al": 2.54, "Ba": 2.66, "La": 3.87, "O": -2.15, "Si": 3.03}}, "run_times": ["r²SCAN+rVV10 relaxation, perturbation theory with a field and Allen–Feldman sums in our DFT code, 6 runs (98 to 103 atoms): 511 to 706 s each on 16 vCPUs (AMD EPYC)."]}